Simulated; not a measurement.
{"formula": "Ba3Zn", "space_group": "P4/mmm", "property": "electric field gradients and quadrupole couplings", "method": {"name": "r²SCAN", "program": "dft", "known_error": "In our tests on 74 crystals, none a known magnet or with a U, 83 quadrupole couplings lay typically 10% from the measured ones, but small ones can be far off, and in four salts with nearly degenerate d orbitals Fe's Mössbauer splittings were mostly 1.6 to 3 times too large."}, "notes": ["The gradients are for atoms at rest. Vzz is the tensor's principal value of largest size. A coupling is the size of eQVzz/h, for the isotope's tabulated quadrupole moment Q (Stone, IAEA, INDC(NDS)-0833, 2021). A site's number counts its element's sites in the structure's order.", "The gradients are those of the magnetic state, whose order, uneven filling of the orbitals or slight distortion can give a site a gradient or an asymmetry that the structure's symmetry forbids. Where it makes a site's atoms differ, the largest is given. An NQR line leaves out the hyperfine field of that order, which would split it."], "caution": "Some of these results are doubtful; see the notes after them.", "structure": {"cell": {"a": 4.164, "c": 11.394}, "sites": [["Ba", "1a", 0, 0, 0], ["Ba", "2h", 0.5, 0.5, 0.3311], ["Zn", "1b", 0, 0, 0.5]], "relaxed_in": "r²SCAN", "starting_structure": "a calculated one from the Alexandria database"}, "values": {"sites": {"Ba1": {"Vzz_1e21_V_per_m2": -5.72, "asymmetry": 0.0, "isotope": "137Ba", "quadrupole_coupling_size_MHz": 32.6, "highest_NQR_line_MHz": 16.3}, "Ba2": {"Vzz_1e21_V_per_m2": -1.02, "asymmetry": 0.0, "isotope": "137Ba", "quadrupole_coupling_size_MHz": 5.82, "highest_NQR_line_MHz": 2.91}, "Zn": {"Vzz_1e21_V_per_m2": 1.18, "asymmetry": 0.0, "Vzz_axis": "along c", "isotope": "67Zn", "quadrupole_coupling_size_MHz": 3.5, "highest_NQR_line_MHz": 1.05}}}, "ground_state": {"method": "r²SCAN", "program": "dft", "energy_above_hull_meV_per_atom": null, "magnetic_order": "antiferromagnetic"}, "notes_on_the_results": {"notes": ["At Zn, a coarser mesh of k-points changes the gradient by 6%.", "At Ba1 and Ba2, a coarser mesh of k-points may change the gradient by up to a quarter, or by 0.04 × 10²¹ V/m² where it is small.", "The remaining notes are on the crystal's structure and ground state.", "Each spin is spread over several atoms or lies between them. The spin density's absolute value adds up to 1.22 μB per formula unit, and the moments within atomic spheres, without their signs, to 0.08. The state that counts as parallel spins has a net moment of 0.06 μB per formula unit, though part of that state's own spin density is opposed, so that its absolute value adds up to 1.50. DFT often gives a metal weak moments that the real one lacks, so this one's may not be real.", "Against the structure on which the magnetic orders were first compared, the lowest one's relaxation strains the crystal by up to 2.1%."]}, "run_times": {"this_property": ["r²SCAN single point with electric field gradients, 2 runs (8 atoms, spin-polarised): 78 s (484 k-points) and 3.5 min (1,024 k-points) on 4 vCPUs (Intel Xeon).", "r²SCAN single point with electric field gradients, 2 runs (8 atoms, spin-polarised): 3.7 min (484 k-points) and 8.3 min (1,024 k-points) on 16 vCPUs (Intel Xeon).", "Together these used 3.5 vCPU-hours."]}}